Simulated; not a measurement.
{"series": "surface segregation, as the crystal changes (dopant: Si; its sublattice: cation sites; face: (001)-β2(2×4); cover: none)", "what_changes": "the crystal", "about": "These values are gathered from the members' own records, and the series may have further members that aren't given here. A pair of members is compared in the methods that have both. The methods disagree on it if two put it in opposite orders, each by more than any stated margin, and it's otherwise too close to tell if one is within that margin. Signs are counted likewise. A percentage is null where the mean size is within the margin. Agreement between methods doesn't show that they're right.", "quantities": [{"quantity": "the segregation energy from a deep layer to the lowest site in the outermost layer of the atoms that it replaces, with any cover left in place, in eV", "methods_and_checks": ["Plane-wave PAW DFT on slabs in the DFT code, with no zero-point terms. The structures were relaxed with r²SCAN+rVV10, and any other method is a single point on those. This sort of step missed our check against measurements. Against 6 measured segregation enthalpies on Si(001) and Ge(001), r²SCAN+rVV10 was off by 0.29 eV on average (53% of their mean size), and too low in 4. On the same structures the error was 0.30 eV (53%) in HSE06-D3(BJ), 0.26 eV (47%) in rev-vdW-DF2, 0.28 eV (51%) in RPBE. Of 9 differences over 0.3 eV between those cases, r²SCAN+rVV10 had the right sign in 8, and was off by 0.39 eV (72%) on average. The references are all one laboratory's, from growth that may not have reached equilibrium, and no compound was checked. RPBE has no dispersion term, so can put a state that dispersion binds, as it does a large adsorbed molecule, far too high. The methods' agreement is therefore also counted without it. "], "members": [{"member": "GaAs", "note": "Its own record lists a doubt. Its deep reference's carrier is trapped far from the dopant, so the value depends on that depth.", "r²SCAN+rVV10": -0.29, "HSE06-D3(BJ)": -0.32, "rev-vdW-DF2": -0.22, "RPBE": -0.2}, {"member": "InAs", "note": "The program warned of one of its states in HSE06-D3(BJ).", "r²SCAN+rVV10": -0.1, "HSE06-D3(BJ)": -0.13, "rev-vdW-DF2": -0.07, "RPBE": -0.04}], "agreement": {"margin": 0.03, "all methods but RPBE": {"on_each_member's_sign": {"agree": 2, "disagree": 0}, "on_each_pair's_order": {"agree": 1, "disagree": 0}}, "all methods": {"on_each_member's_sign": {"agree": 2, "disagree": 0}, "on_each_pair's_order": {"agree": 1, "disagree": 0}}, "HSE06-D3(BJ) against r²SCAN+rVV10": {"on_each_member's_sign": {"agree": 2, "disagree": 0}, "on_each_pair's_order": {"agree": 1, "disagree": 0}, "mean_difference": -0.03, "mean_absolute_difference_as_percent_of_the_mean_size": 15.4, "mean_absolute_difference_in_changes_between_members_as_percent_of_their_mean_size": 0.0}, "rev-vdW-DF2 against r²SCAN+rVV10": {"on_each_member's_sign": {"agree": 2, "disagree": 0}, "on_each_pair's_order": {"agree": 1, "disagree": 0}, "mean_difference": 0.05, "mean_absolute_difference_as_percent_of_the_mean_size": 25.6, "mean_absolute_difference_in_changes_between_members_as_percent_of_their_mean_size": 21.1}, "RPBE against r²SCAN+rVV10": {"on_each_member's_sign": {"agree": 2, "disagree": 0}, "on_each_pair's_order": {"agree": 1, "disagree": 0}, "mean_difference": 0.075, "mean_absolute_difference_as_percent_of_the_mean_size": 38.5, "mean_absolute_difference_in_changes_between_members_as_percent_of_their_mean_size": 15.8}}}, {"quantity": "the segregation energy from a deep layer to the lowest site in the second outermost layer of the atoms that it replaces, with any cover left in place, in eV", "methods_and_checks": ["Plane-wave PAW DFT on slabs in the DFT code, with no zero-point terms. The structures were relaxed with r²SCAN+rVV10, and any other method is a single point on those. This sort of step missed our check against measurements. Against 6 measured segregation enthalpies on Si(001) and Ge(001), r²SCAN+rVV10 was off by 0.29 eV on average (53% of their mean size), and too low in 4. On the same structures the error was 0.30 eV (53%) in HSE06-D3(BJ), 0.26 eV (47%) in rev-vdW-DF2, 0.28 eV (51%) in RPBE. Of 9 differences over 0.3 eV between those cases, r²SCAN+rVV10 had the right sign in 8, and was off by 0.39 eV (72%) on average. The references are all one laboratory's, from growth that may not have reached equilibrium, and no compound was checked. RPBE has no dispersion term, so can put a state that dispersion binds, as it does a large adsorbed molecule, far too high. The methods' agreement is therefore also counted without it. "], "members": [{"member": "GaAs", "note": "Its own record lists a doubt. Its deep reference's carrier is trapped far from the dopant, so the value depends on that depth.", "r²SCAN+rVV10": -0.23, "HSE06-D3(BJ)": -0.24, "rev-vdW-DF2": -0.19, "RPBE": -0.19}, {"member": "InAs", "note": "The program warned of one of its states in HSE06-D3(BJ).", "r²SCAN+rVV10": -0.09, "HSE06-D3(BJ)": -0.11, "rev-vdW-DF2": -0.12, "RPBE": -0.13}], "agreement": {"margin": 0.03, "all methods but RPBE": {"on_each_member's_sign": {"agree": 2, "disagree": 0}, "on_each_pair's_order": {"agree": 1, "disagree": 0}}, "all methods": {"on_each_member's_sign": {"agree": 2, "disagree": 0}, "on_each_pair's_order": {"agree": 1, "disagree": 0}}, "HSE06-D3(BJ) against r²SCAN+rVV10": {"on_each_member's_sign": {"agree": 2, "disagree": 0}, "on_each_pair's_order": {"agree": 1, "disagree": 0}, "mean_difference": -0.015, "mean_absolute_difference_as_percent_of_the_mean_size": 9.4, "mean_absolute_difference_in_changes_between_members_as_percent_of_their_mean_size": 7.1}, "rev-vdW-DF2 against r²SCAN+rVV10": {"on_each_member's_sign": {"agree": 2, "disagree": 0}, "on_each_pair's_order": {"agree": 1, "disagree": 0}, "mean_difference": 0.005, "mean_absolute_difference_as_percent_of_the_mean_size": 21.9, "mean_absolute_difference_in_changes_between_members_as_percent_of_their_mean_size": 50.0}, "RPBE against r²SCAN+rVV10": {"on_each_member's_sign": {"agree": 2, "disagree": 0}, "on_each_pair's_order": {"agree": 1, "disagree": 0}, "mean_difference": 0.0, "mean_absolute_difference_as_percent_of_the_mean_size": 25.0, "mean_absolute_difference_in_changes_between_members_as_percent_of_their_mean_size": 57.1}}}]}